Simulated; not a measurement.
{"formula": "KInS2", "space_group": "I4/mcm", "property": "relaxed structure and formation energy", "method": {"name": "r²SCAN", "program": "dft", "known_error": "On compounds other than oxides and halides in our tests, it missed measured formation enthalpies by 0.06 eV per atom and volumes by 1.6% on average. Its competing phases and elements may have used any of our builds. Put on one zero, their energies agreed within 0.13 meV per atom in nine of ten, but about one magnetic run in fifty ended in another state."}, "notes": ["A learned potential took the relaxation's first steps, and DFT finished it. No distortion of lower symmetry was looked for, except any that an order of spins or orbitals brings, so the crystal may be unstable against one.", "The hull is built from a list of measured and predicted phases of these elements, in the same method. Most of those were relaxed by a learned potential and then loosely by DFT, which in a few left the potential's cell as it was.", "The formation energy is relative to bcc K, tetragonal In and orthorhombic S₈.", "The gap in r²SCAN is typically 20 to 30% too narrow, by our tests."], "values": {"formation_energy_eV_per_atom": -1.141, "energy_above_hull_meV_per_atom": 25, "cohesive_energy_eV_per_atom": 3.43, "band_gap_eV": 2.72, "gap_is_direct": false, "least_direct_gap_eV": 2.75, "density_g_per_cm3": 3.54, "volume_Å3_per_atom": 25.6, "magnetic_order": "none", "dimensions_of_bonding": 3, "is_polar": false, "nearest_neighbours_Å": {"In–S": 2.5, "K–S": 3.36}, "neighbours": {"K": "8 S at 3.36 Å and 2 K at 3.36 Å [KS₈ square antiprism]", "In": "4 S at 2.50 Å [InS₄ tetrahedron, angles 96 to 117°]", "S": "2 In at 2.50 Å (84° apart) and 4 K at 3.36 Å"}, "shortest_distances_of_other_pairs_Å": {"In–In": 3.36, "K–In": 3.9}, "lowest_mixture_of_other_formulas": [{"formula": "K4In2S5", "space_group": "P-1", "share_of_atoms": 0.55, "formation_energy_eV_per_atom": -1.23, "structure_is_by_analogy": true}, {"formula": "KIn3S5", "space_group": "P2/m", "share_of_atoms": 0.45, "formation_energy_eV_per_atom": -0.944, "structure_is_by_analogy": true}], "energy_above_that_mixture_meV_per_atom": -40}, "measured": ["Measured on KInS2 (C2/c): volume 27.91 Å³/atom (diffraction)."], "structure": {"cell": {"a": 7.809, "c": 6.718}, "sites": [["K", "4a", 0, 0, 0.25], ["In", "4b", 0, 0.5, 0.25], ["S", "8h", 0.1676, 0.6676, 0]], "relaxed_in": "r²SCAN", "before_relaxation": {"source": "a calculated one from the Materials Cloud three-dimensional crystals database, as copied in the data set Massive Atomic Diversity", "space_group": "I4/mcm", "cell": {"a": 7.699, "c": 6.67}, "sites": [["K", "4a", 0, 0, 0.25], ["In", "4b", 0, 0.5, 0.25], ["S", "8h", 0.1704, 0.6704, 0]]}}, "notes_on_the_results": {"notes": ["Through its 4 S, In shares edges with 2 In. That count leaves out K.", "The crystal lies 25 meV per atom above another structure of this formula, a measured one (COD 8104474) in space group C2/c. That structure has a formation energy of −1.166 eV per atom and 28.4 Å³ per atom, and is listed with 32 atoms in its primitive cell. On its own mesh of k-points, that structure's gap is 2.7 eV in r²SCAN.", "The relaxed crystal is itself among the listed phases, one built by analogy with a form of KInTe₂.", "No moments survive from a start with parallel spins.", "The band gap is indirect, from a point near k = (0.16, 0.16, 0) to Γ. At their nearest, the two edges' k-points lie 0.19 Å⁻¹ apart. The least direct gap lies at Γ. Here k is in the reciprocal axes of the conventional cell."]}, "run_times": {"relaxation_and_ground_state": ["r²SCAN single point, 2 runs (8 atoms): 6 s (192 k-points) and 9 s (45 k-points, spin-polarised) on 4 vCPUs (AMD EPYC).", "r²SCAN relaxation (8 atoms, 45 k-points, 2 steps): 6 s on 4 vCPUs (AMD EPYC).", "r²SCAN single point with band energies, 2 runs (8 atoms, 45 k-points): 7 s (bands at 15 k-points) and 8 s (bands at 36 k-points) on 4 vCPUs (AMD EPYC).", "Together these used 2.4 vCPU-minutes."]}}